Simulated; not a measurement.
{"formula": "MnPd9Sb2", "space_group": "P4/mmm", "property": "altermagnetism and spin splitting", "method": {"name": "r²SCAN", "program": "dft", "known_error": "Its classing of a given order agreed with a second analysis for all 137 antiferromagnets in our tests, so it is as sure as the calculated order and structure."}, "notes": ["These values belong to the calculated collinear order, which may well not be the real one, and another order would have others.", "The values leave out spin–orbit coupling.", "The remaining notes are on the crystal's structure and ground state.", "r²SCAN can give a metal moments that are too large, or that the real one lacks, and can choose the wrong order."], "caution": "The crystal's structure or ground state is in some doubt; see the notes after the results.", "structure": {"cell": {"a": 3.984, "c": 11.929}, "sites": [["Mn", "1a", 0, 0, 0], ["Pd", "1c", 0.5, 0.5, 0], ["Pd", "2e", 0, 0.5, 0.5], ["Pd", "2h", 0.5, 0.5, 0.3346], ["Pd", "4i", 0, 0.5, 0.1623], ["Sb", "2g", 0, 0, 0.3234]], "relaxed_in": "r²SCAN", "starting_structure": "a calculated one from the Alexandria database"}, "values": {"is_altermagnet": false, "largest_spin_moment_within_a_sphere_μB": 4.27}, "ground_state": {"method": "r²SCAN", "program": "dft", "energy_above_hull_meV_per_atom": 17, "magnetic_order": "antiferromagnetic", "kind_of_order_is_decided_in_this_method": false}, "notes_on_the_results": {"notes": ["In the calculated order, spins are parallel out to 11.27 Å, and opposed in all of the Mn–Mn pairs at 11.93 Å and in none at 11.95 Å. The real crystal's pattern can be another.", "It isn't an altermagnet, since a translation takes one spin's atoms to the other's, which makes the two spins' bands the same at every k-point. None of the orders that were searched is one.", "The remaining notes are on the crystal's structure and ground state.", "The magnetic order is undecided, since the lowest states are too close to rank with confidence."]}}